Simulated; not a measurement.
{"formula": "K(UO2)2(C2O4)2(OH)·2H2O", "space_group": "P2_1/m", "property": "orbital make-up of the electronic states", "method": {"name": "r²SCAN+U (U = 1 eV on uranium), with Löwdin's projections of the states", "program": "dft", "known_error": "We haven't tested it with a U on an f shell, and without a U another choice of orbitals often changes a share by 10 to 60% of itself, and typically moves a centre by 0.1 eV, or by 0.3 for an early metal's d and 0.7 for a metal's p."}, "notes": ["The DFT code projects the states on free atoms' orbitals, made orthogonal by Löwdin's method, and our own script averages over energy, so counts and shares are approximate.", "A shell's centre is the mean energy of the middle 80% of its filled states, over all its element's atoms, and its marks are the means around their 10% and 90% points. Its count includes its share of the bonds, so a formally empty shell has one too.", "Energies are from the valence-band top, and states are counted down to −12 eV, or −17 for K 3p. A shell may have gaps between its marks, so its centre is a mean and needn't be a level. Weight in a distant band can pull a mark far out, and the centre too.", "The U lowers the filled states of the shell that it acts on and raises the empty ones, so these figures depend on its size.", "In reality the 5f states of U are much changed by spin–orbit coupling and by correlation, which are left out, so their figures are only a rough guide.", "The shares of the highest filled and the lowest empty state are means over any states that are degenerate with them. Those within 0.3 eV can differ, since a flatter band nearby can outweigh that state.", "The rest of the states lies in shells that aren't named, such as most elements' outer s, or in no orbital, as between the atoms. Most metals' empty p shells aren't projected on, so their neighbours' counts and shares take in part of that weight.", "The d shell of U is wide enough to take in part of the neighbours' states, so its weight in the filled states can be too high.", "The remaining notes are on the crystal's structure and ground state.", "In our tests on UO₂, CeO₂ and CeF₃, the gap in r²SCAN+U was about 1 to 3 eV too narrow (against the measured gaps in Chen and Kaltsoyannis, J. Phys. Chem. C 126, 11426, 2022; Lukens et al., Chemical Science, 2023; and Itoh et al., Journal of Luminescence, 2009).", "With spin–orbit coupling a gap in r²SCAN+U is usually too narrow, so it needn't be nearer the real one than the gap without."], "caution": "Some of these results are doubtful; see the notes after them.", "values": {"filled_shells": {"K 3p": {"electrons_per_atom": 6.0, "centre_eV": -10.75, "lower_mark_eV": -11.0, "upper_mark_eV": -10.5}, "U 6d": {"electrons_per_atom": 1.7, "centre_eV": -3.42, "lower_mark_eV": -6.6, "upper_mark_eV": -1.7}, "U 5f": {"electrons_per_atom": 2.6, "centre_eV": -1.76, "lower_mark_eV": -3.7, "upper_mark_eV": -0.7}, "H 1s": {"electrons_per_atom": 0.3, "centre_eV": -6.01, "lower_mark_eV": -6.9, "upper_mark_eV": -3.2}, "C 2p": {"electrons_per_atom": 1.9, "centre_eV": -6.29, "lower_mark_eV": -10.5, "upper_mark_eV": -2.6}, "O 2p": {"electrons_per_atom": 4.6, "centre_eV": -2.85, "lower_mark_eV": -6.5, "upper_mark_eV": -0.7}}, "shares_within_0.3_eV_of_the_valence_band_top_percent": {"O 2p": 80, "C 2p": 8, "U 5f": 2, "U 6d": 1, "the rest": 8}, "shares_within_0.3_eV_of_the_conduction_band_bottom_percent": {"U 5f": 96, "O 2p": 2, "U 6d": 1, "the rest": 1}, "shares_of_the_highest_filled_state_percent": {"O 2p": 82, "C 2p": 8, "U 5f": 2, "H 1s": 1, "the rest": 7}, "shares_of_the_lowest_empty_state_percent": {"U 5f": 98, "C 2p": 1}}, "structure": {"cell": {"a": 5.739, "b": 13.69, "c": 9.312, "beta": 98.7}, "sites": [["K", "2e", 0.1894, 0.25, 0.0772], ["U", "4f", 0.2939, 0.591, 0.2681], ["H", "2e", 0.4884, 0.25, 0.5825], ["H", "4f", 0.2211, 0.1938, 0.3944], ["H", "4f", 0.2192, 0.6952, 0.7005], ["C", "4f", 0.011, 0.5484, 0.541], ["C", "4f", 0.4546, 0.0506, 0.0168], ["O", "2e", 0.3247, 0.25, 0.4071], ["O", "2e", 0.6063, 0.25, 0.672], ["O", "2e", 0.7971, 0.25, 0.2364], ["O", "4f", 0.0299, 0.628, 0.1565], ["O", "4f", 0.0845, 0.0537, 0.3466], ["O", "4f", 0.1217, 0.6156, 0.4897], ["O", "4f", 0.3388, 0.0561, 0.1202], ["O", "4f", 0.4364, 0.056, 0.626], ["O", "4f", 0.4965, 0.6197, 0.0618]], "relaxed_in": "r²SCAN+U (U = 1 eV on uranium)", "starting_structure": "a calculated one from the Materials Project"}, "ground_state": {"method": "r²SCAN+U", "program": "dft", "energy_above_hull_meV_per_atom": 65, "magnetic_order": "none"}, "notes_on_the_results": {"notes": ["What a shell has below the lowest energy that is counted, as in the 2s bands of N, O and F, is left out, so its count can be short. That limit may run through a band here, so the marks and centres of C 2p may depend on it.", "The highest energy at which K 3p holds most of the states is −10.67 eV, and the next band begins 0.15 eV above that.", "The remaining notes are on the crystal's structure and ground state.", "The ground state's band edges weren't searched for again with spin–orbit coupling, so its gap with that may be too wide."]}, "run_times": {"this_property": ["r²SCAN+U single point with density of states (54 atoms, 45 k-points, 240-point k-mesh for the density of states): 3.5 min on 16 vCPUs (AMD EPYC)."]}}